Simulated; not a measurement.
{"material": "amorphous Dy₀.₆Ga₀.₄O₁.₅ on 4H-SiC", "family": "amorphous insulators on GaN and silicon carbide", "design": {"channel": "4H-SiC", "host": "Dy", "guest": "Ga", "share": 0.4, "nitrogen": 0}, "what": "one periodic stack of amorphous Dy₀.₆Ga₀.₄O₁.₅ and 4H-SiC(0001), with two interfaces", "formula": "Dy24Ga16C120H24O72Si120", "method": "Quenched from the melt with the learned potential PET-MAD, and partly relaxed in r²SCAN (our DFT code) with the channel's inner planes held. The barriers use this stack's line-up, HSE06 edges for the channel, and dielectric-dependent PBE0 edges for the vibrating glass. The channel is two mirrored halves, whose backs are capped with hydrogen and face each other across a gap.", "check_against_measurements": {"summary": "Barriers for holes were compared with 18 photoemission values from three groups, mostly of simple oxides on GaN. A change of insulator within one group's values was 0.63 eV off, against 1.03 eV for predicting no change, but among the metal oxides alone it was hardly better than predicting no change. Barriers for electrons failed the same check (1.6 eV off, no better than no change), and oxynitrides, the interface's own dipole and the other properties are unchecked.", "properties": {"barrier for holes": {"bar": "missed, with an error in a change of 0.63 eV, where 0.5 was allowed and predicting no change gives 1.03", "least_change_taken_as_resolved": "0.65 eV"}}, "failed": {"barrier for electrons": "an error in a change of 1.63 eV, against a bar of 0.50 and 1.60 for predicting no change"}}, "known_limit": "Against 12 measured cases on GaN and SiC, ten of this method's conduction edges were within about 0.8 eV, as often high as low. MgO's was about 3 eV too low, and that of an oxide of Al and Ti 1.5 eV too high. So a change in the barrier for electrons between insulators was no better than predicting none. Where our DFT code holds a lanthanide's 4f shell in the core, it uses pslibrary's PAW files with an added f projector. That projector was set by agreement with VASP, so a repeat in VASP isn't wholly independent.", "caveats": ["The learned potential treated Dy as Y. DFT has Dy with its 4f shell in the core, so the edges leave out any 4f levels.", "By our own rule, a cell is partly crystallised if its cations' strongest Bragg peak is over half a perfect crystal's. Glassy ones have 0.15 to 0.4 of it, and some lie between.", "The hybrid's gaps of these glasses can miss those of real films by about 2 eV either way. Silica's is 9.9 eV against a measured 8.9 (Afanas'ev and Stesmans, 2000), and MgO's barriers on GaN are 2.3 eV for holes and 0.1 for electrons, against a measured 1.2 and 2.8 (Supardan and colleagues, 2019)."], "quench_ps": 13.8, "partly_crystallised": false, "strongest_bragg_peak_of_the_cations": 0.261, "barriers_ev": {"electrons": -0.477, "holes": 2.67}, "r2scan_gap_at_one_k_point_ev": 2.007, "largest_force_left_ev_angstrom": 0.088, "structure_from_learned_potential": {"lattice_angstrom": [[9.228, 5.328, 0.0], [-9.228, 5.328, 0.0], [0.0, 0.0, 46.104]], "sites_fractional": [["Si", 0.9988, 0.4986, 0.5958], ["Si", 0.1647, 0.8355, 0.5947], ["Si", 0.9989, 0.9999, 0.5964], ["Si", 0.1695, 0.3368, 0.5948], ["Si", 0.3316, 0.6674, 0.5934], ["Si", 0.3307, 0.1693, 0.5935], ["Si", 0.4985, 0.5017, 0.594], ["Si", 0.6639, 0.8344, 0.5944], ["Si", 0.4958, 0.9985, 0.5934], ["Si", 0.664, 0.34, 0.5941], ["Si", 0.8333, 0.6702, 0.5972], ["Si", 0.8393, 0.1696, 0.595], ["C", 0.1645, 0.6674, 0.5813], ["C", 0.3311, 0.002, 0.5806], ["C", 0.164, 0.1678, 0.5811], ["C", 0.3338, 0.502, 0.5804], ["C", 0.4977, 0.8338, 0.58], ["C", 0.4978, 0.3355, 0.5802], ["C", 0.6665, 0.6671, 0.5817], ["C", 0.8331, 0.0008, 0.5814], ["C", 0.6675, 0.1699, 0.5824], ["C", 0.8335, 0.503, 0.5819], ["C", 0.9981, 0.834, 0.5814], ["C", 0.0026, 0.3358, 0.581], ["Si", 0.1658, 0.6666, 0.5401], ["Si", 0.3325, 0.0001, 0.5397], ["Si", 0.1655, 0.1665, 0.5401], ["Si", 0.3334, 0.5002, 0.5396], ["Si", 0.4996, 0.8333, 0.5395], ["Si", 0.4997, 0.3339, 0.5395], ["Si", 0.6671, 0.6667, 0.5403], ["Si", 0.8337, 0.0002, 0.5403], ["Si", 0.6672, 0.1674, 0.5403], ["Si", 0.8337, 0.5011, 0.5404], ["Si", 0.9992, 0.8333, 0.5404], ["Si", 0.0005, 0.3337, 0.54], ["C", 0.1667, 0.5, 0.5263], ["C", 0.3333, 0.8333, 0.5263], ["C", 0.1667, 1.0, 0.5263], ["C", 0.3333, 0.3333, 0.5263], ["C", 0.5, 0.6667, 0.5263], ["C", 0.5, 0.1667, 0.5263], ["C", 0.6667, 0.5, 0.5263], ["C", 0.8333, 0.8333, 0.5263], ["C", 0.6667, 1.0, 0.5263], ["C", 0.8333, 0.3333, 0.5263], ["C", 0.0, 0.6667, 0.5263], ["C", 0.0, 0.1667, 0.5263], ["Si", 0.1667, 0.5, 0.4852], ["Si", 0.3333, 0.8333, 0.4852], ["Si", 0.1667, 1.0, 0.4852], ["Si", 0.3333, 0.3333, 0.4852], ["Si", 0.5, 0.6667, 0.4852], ["Si", 0.5, 0.1667, 0.4852], ["Si", 0.6667, 0.5, 0.4852], ["Si", 0.8333, 0.8333, 0.4852], ["Si", 0.6667, 1.0, 0.4852], ["Si", 0.8333, 0.3333, 0.4852], ["Si", 0.0, 0.6667, 0.4852], ["Si", 0.0, 0.1667, 0.4852], ["C", 0.1667, 0.6667, 0.4715], ["C", 0.3333, 0.0, 0.4715], ["C", 0.1667, 0.1667, 0.4715], ["C", 0.3333, 0.5, 0.4715], ["C", 0.5, 0.8333, 0.4715], ["C", 0.5, 0.3333, 0.4715], ["C", 0.6667, 0.6667, 0.4715], ["C", 0.8333, 0.0, 0.4715], ["C", 0.6667, 0.1667, 0.4715], ["C", 0.8333, 0.5, 0.4715], ["C", 0.0, 0.8333, 0.4715], ["C", 0.0, 0.3333, 0.4715], ["Si", 0.1667, 0.6667, 0.4306], ["Si", 0.3333, 0.0, 0.4306], ["Si", 0.1667, 0.1667, 0.4306], ["Si", 0.3333, 0.5, 0.4306], ["Si", 0.5, 0.8333, 0.4306], ["Si", 0.5, 0.3333, 0.4306], ["Si", 0.6667, 0.6667, 0.4306], ["Si", 0.8333, 0.0, 0.4306], ["Si", 0.6667, 0.1667, 0.4306], ["Si", 0.8333, 0.5, 0.4306], ["Si", 0.0, 0.8333, 0.4306], ["Si", 0.0, 0.3333, 0.4306], ["C", 1.0, 0.5, 0.417], ["C", 0.1667, 0.8333, 0.417], ["C", 0.0, 0.0, 0.417], ["C", 0.1667, 0.3333, 0.417], ["C", 0.3333, 0.6667, 0.417], ["C", 0.3333, 0.1667, 0.417], ["C", 0.5, 0.5, 0.417], ["C", 0.6667, 0.8333, 0.417], ["C", 0.5, 1.0, 0.417], ["C", 0.6667, 0.3333, 0.417], ["C", 0.8333, 0.6667, 0.417], ["C", 0.8333, 0.1667, 0.417], ["Si", 1.0, 0.5, 0.376], ["Si", 0.1667, 0.8333, 0.376], ["Si", 0.0, 0.0, 0.376], ["Si", 0.1667, 0.3333, 0.376], ["Si", 0.3333, 0.6667, 0.376], ["Si", 0.3333, 0.1667, 0.376], ["Si", 0.5, 0.5, 0.376], ["Si", 0.6667, 0.8333, 0.376], ["Si", 0.5, 1.0, 0.376], ["Si", 0.6667, 0.3333, 0.376], ["Si", 0.8333, 0.6667, 0.376], ["Si", 0.8333, 0.1667, 0.376], ["C", 0.1667, 0.6667, 0.3623], ["C", 0.3333, 0.0, 0.3623], ["C", 0.1667, 0.1667, 0.3623], ["C", 0.3333, 0.5, 0.3623], ["C", 0.5, 0.8333, 0.3623], ["C", 0.5, 0.3333, 0.3623], ["C", 0.6667, 0.6667, 0.3623], ["C", 0.8333, 0.0, 0.3623], ["C", 0.6667, 0.1667, 0.3623], ["C", 0.8333, 0.5, 0.3623], ["C", 0.0, 0.8333, 0.3623], ["C", 0.0, 0.3333, 0.3623], ["H", 0.1667, 0.6667, 0.3391], ["H", 0.3333, 0.0, 0.3391], ["H", 0.1667, 0.1667, 0.3391], ["H", 0.3333, 0.5, 0.3391], ["H", 0.5, 0.8333, 0.3391], ["H", 0.5, 0.3333, 0.3391], ["H", 0.6667, 0.6667, 0.3391], ["H", 0.8333, 0.0, 0.3391], ["H", 0.6667, 0.1667, 0.3391], ["H", 0.8333, 0.5, 0.3391], ["H", 0.0, 0.8333, 0.3391], ["H", 0.0, 0.3333, 0.3391], ["Si", 0.9995, 0.5014, 0.9984], ["Si", 0.1647, 0.835, 0.0008], ["Si", 0.9979, 0.9945, 0.999], ["Si", 0.1643, 0.3344, 0.9987], ["Si", 0.3325, 0.6687, 0.0006], ["Si", 0.329, 0.1665, 0.999], ["Si", 0.5009, 0.5056, 0.9995], ["Si", 0.6687, 0.8415, 0.0006], ["Si", 0.4972, 0.0016, 0.0019], ["Si", 0.6698, 0.3302, 0.9995], ["Si", 0.8301, 0.6644, 0.9988], ["Si", 0.8393, 0.168, 0.9995], ["C", 0.1661, 0.6678, 0.0134], ["C", 0.3309, 0.0022, 0.0142], ["C", 0.1636, 0.1667, 0.0126], ["C", 0.3323, 0.5011, 0.0128], ["C", 0.4977, 0.8341, 0.0142], ["C", 0.5009, 0.3352, 0.012], ["C", 0.6663, 0.6702, 0.0132], ["C", 0.8368, 0.0022, 0.014], ["C", 0.6688, 0.165, 0.0136], ["C", 0.8327, 0.4991, 0.0129], ["C", 0.9974, 0.8304, 0.0137], ["C", 0.0011, 0.3365, 0.0133], ["Si", 0.1663, 0.6666, 0.0545], ["Si", 0.3326, 0.0006, 0.0549], ["Si", 0.1658, 0.1666, 0.054], ["Si", 0.333, 0.5, 0.0543], ["Si", 0.4994, 0.8332, 0.055], ["Si", 0.5003, 0.3339, 0.0539], ["Si", 0.6669, 0.6672, 0.0543], ["Si", 0.8345, 0.0006, 0.0546], ["Si", 0.6676, 0.1666, 0.0546], ["Si", 0.8334, 0.4998, 0.054], ["Si", 0.9993, 0.8327, 0.0545], ["Si", 0.0002, 0.3339, 0.0542], ["C", 0.1667, 0.5, 0.0681], ["C", 0.3333, 0.8333, 0.0681], ["C", 0.1667, 1.0, 0.0681], ["C", 0.3333, 0.3333, 0.0681], ["C", 0.5, 0.6667, 0.0681], ["C", 0.5, 0.1667, 0.0681], ["C", 0.6667, 0.5, 0.0681], ["C", 0.8333, 0.8333, 0.0681], ["C", 0.6667, 1.0, 0.0681], ["C", 0.8333, 0.3333, 0.0681], ["C", 0.0, 0.6667, 0.0681], ["C", 0.0, 0.1667, 0.0681], ["Si", 0.1667, 0.5, 0.1092], ["Si", 0.3333, 0.8333, 0.1092], ["Si", 0.1667, 1.0, 0.1092], ["Si", 0.3333, 0.3333, 0.1092], ["Si", 0.5, 0.6667, 0.1092], ["Si", 0.5, 0.1667, 0.1092], ["Si", 0.6667, 0.5, 0.1092], ["Si", 0.8333, 0.8333, 0.1092], ["Si", 0.6667, 1.0, 0.1092], ["Si", 0.8333, 0.3333, 0.1092], ["Si", 0.0, 0.6667, 0.1092], ["Si", 0.0, 0.1667, 0.1092], ["C", 0.1667, 0.6667, 0.1229], ["C", 0.3333, 0.0, 0.1229], ["C", 0.1667, 0.1667, 0.1229], ["C", 0.3333, 0.5, 0.1229], ["C", 0.5, 0.8333, 0.1229], ["C", 0.5, 0.3333, 0.1229], ["C", 0.6667, 0.6667, 0.1229], ["C", 0.8333, 0.0, 0.1229], ["C", 0.6667, 0.1667, 0.1229], ["C", 0.8333, 0.5, 0.1229], ["C", 0.0, 0.8333, 0.1229], ["C", 0.0, 0.3333, 0.1229], ["Si", 0.1667, 0.6667, 0.1638], ["Si", 0.3333, 0.0, 0.1638], ["Si", 0.1667, 0.1667, 0.1638], ["Si", 0.3333, 0.5, 0.1638], ["Si", 0.5, 0.8333, 0.1638], ["Si", 0.5, 0.3333, 0.1638], ["Si", 0.6667, 0.6667, 0.1638], ["Si", 0.8333, 0.0, 0.1638], ["Si", 0.6667, 0.1667, 0.1638], ["Si", 0.8333, 0.5, 0.1638], ["Si", 0.0, 0.8333, 0.1638], ["Si", 0.0, 0.3333, 0.1638], ["C", 1.0, 0.5, 0.1774], ["C", 0.1667, 0.8333, 0.1774], ["C", 0.0, 0.0, 0.1774], ["C", 0.1667, 0.3333, 0.1774], ["C", 0.3333, 0.6667, 0.1774], ["C", 0.3333, 0.1667, 0.1774], ["C", 0.5, 0.5, 0.1774], ["C", 0.6667, 0.8333, 0.1774], ["C", 0.5, 1.0, 0.1774], ["C", 0.6667, 0.3333, 0.1774], ["C", 0.8333, 0.6667, 0.1774], ["C", 0.8333, 0.1667, 0.1774], ["Si", 1.0, 0.5, 0.2184], ["Si", 0.1667, 0.8333, 0.2184], ["Si", 0.0, 0.0, 0.2184], ["Si", 0.1667, 0.3333, 0.2184], ["Si", 0.3333, 0.6667, 0.2184], ["Si", 0.3333, 0.1667, 0.2184], ["Si", 0.5, 0.5, 0.2184], ["Si", 0.6667, 0.8333, 0.2184], ["Si", 0.5, 1.0, 0.2184], ["Si", 0.6667, 0.3333, 0.2184], ["Si", 0.8333, 0.6667, 0.2184], ["Si", 0.8333, 0.1667, 0.2184], ["C", 0.1667, 0.6667, 0.2321], ["C", 0.3333, 0.0, 0.2321], ["C", 0.1667, 0.1667, 0.2321], ["C", 0.3333, 0.5, 0.2321], ["C", 0.5, 0.8333, 0.2321], ["C", 0.5, 0.3333, 0.2321], ["C", 0.6667, 0.6667, 0.2321], ["C", 0.8333, 0.0, 0.2321], ["C", 0.6667, 0.1667, 0.2321], ["C", 0.8333, 0.5, 0.2321], ["C", 0.0, 0.8333, 0.2321], ["C", 0.0, 0.3333, 0.2321], ["H", 0.1667, 0.6667, 0.2553], ["H", 0.3333, 0.0, 0.2553], ["H", 0.1667, 0.1667, 0.2553], ["H", 0.3333, 0.5, 0.2553], ["H", 0.5, 0.8333, 0.2553], ["H", 0.5, 0.3333, 0.2553], ["H", 0.6667, 0.6667, 0.2553], ["H", 0.8333, 0.0, 0.2553], ["H", 0.6667, 0.1667, 0.2553], ["H", 0.8333, 0.5, 0.2553], ["H", 0.0, 0.8333, 0.2553], ["H", 0.0, 0.3333, 0.2553], ["O", 0.9834, 0.0291, 0.8418], ["O", 0.872, 0.6065, 0.8915], ["Dy", 0.4813, 0.3235, 0.8149], ["Ga", 0.617, 0.8701, 0.7518], ["Dy", 0.1785, 0.0174, 0.6618], ["O", 0.5979, 0.3121, 0.7337], ["O", 0.6578, 0.98, 0.6761], ["Ga", 0.3517, 0.7879, 0.8887], ["Ga", 0.4375, 0.2364, 0.7097], ["O", 0.7281, 0.7598, 0.9094], ["O", 0.8378, 0.6749, 0.6329], ["O", 0.3256, 0.1691, 0.9637], ["Dy", 0.1569, 0.5051, 0.9328], ["Dy", 0.88, 0.584, 0.841], ["O", 0.8992, 0.551, 0.6999], ["Ga", 0.9971, 0.319, 0.7559], ["O", 0.8414, 0.6389, 0.7959], ["Dy", 0.6723, 0.1144, 0.9338], ["O", 0.1047, 0.1455, 0.6846], ["Dy", 0.5042, 0.3304, 0.9417], ["O", 0.5002, 0.5154, 0.9633], ["O", 0.833, 0.3413, 0.7537], ["O", 0.509, 0.4433, 0.8948], ["O", 0.0058, 0.0007, 0.6316], ["O", 0.6683, 0.0303, 0.7791], ["Ga", 0.7015, 0.6061, 0.8874], ["O", 0.331, 0.6608, 0.6293], ["O", 0.0716, 0.8081, 0.836], ["O", 0.5612, 0.212, 0.908], ["O", 0.807, 0.2643, 0.6907], ["O", 0.4916, 0.6684, 0.6782], ["Dy", 0.558, 0.6876, 0.8226], ["O", 0.1924, 0.4575, 0.7557], ["O", 0.0103, 0.5084, 0.9631], ["O", 0.9521, 0.8376, 0.689], ["O", 0.9487, 0.1895, 0.7261], ["Dy", 0.0198, 0.1399, 0.9325], ["O", 0.8282, 0.0944, 0.906], ["O", 0.211, 0.483, 0.683], ["Dy", 0.0293, 0.0305, 0.7258], ["O", 0.064, 0.8001, 0.7424], ["O", 0.4743, 0.172, 0.6748], ["O", 0.3539, 0.4524, 0.8395], ["O", 0.331, 0.179, 0.6292], ["O", 0.3428, 0.8779, 0.856], ["O", 0.7583, 0.9138, 0.7229], ["Dy", 0.0476, 0.844, 0.7878], ["O", 0.1857, 0.354, 0.6305], ["Ga", 0.4803, 0.3285, 0.6517], ["Ga", 0.2161, 0.7521, 0.8259], ["O", 0.0318, 0.9697, 0.9019], ["O", 0.6648, 0.8626, 0.966], ["Ga", 0.6376, 0.1848, 0.7606], ["O", 0.3337, 0.6767, 0.9632], ["O", 0.3724, 0.7137, 0.8137], ["O", 0.2759, 0.0796, 0.7246], ["O", 0.3659, 0.1869, 0.8541], ["O", 0.8527, 0.1695, 0.9641], ["O", 0.6663, 0.929, 0.8371], ["O", 0.1608, 0.3412, 0.963], ["Dy", 0.1489, 0.0022, 0.8621], ["O", 0.6572, 0.3872, 0.8463], ["O", 0.4302, 0.7515, 0.7386], ["Dy", 0.6657, 0.1715, 0.6523], ["O", 0.6462, 0.3458, 0.6301], ["O", 0.4882, 0.8887, 0.9174], ["Dy", 0.3022, 0.8832, 0.7325], ["Dy", 0.4237, 0.829, 0.6633], ["Ga", 0.7813, 0.3815, 0.7174], ["Dy", 0.544, 0.7075, 0.9355], ["Dy", 0.8096, 0.9361, 0.8746], ["O", 0.572, 0.0467, 0.73], ["O", 0.17, 0.8391, 0.9648], ["Dy", 0.0095, 0.6606, 0.6587], ["O", 0.722, 0.6296, 0.7334], ["O", 0.9958, 0.978, 0.9637], ["Dy", 0.3638, 0.5376, 0.7182], ["O", 0.8539, 0.1822, 0.6305], ["O", 0.6679, 0.3104, 0.964], ["Ga", 0.9042, 0.7036, 0.7193], ["O", 0.6865, 0.7965, 0.7822], ["O", 0.8259, 0.6601, 0.9638], ["O", 0.9936, 0.2725, 0.7951], ["O", 0.4327, 0.386, 0.6887], ["Ga", 0.7459, 0.0791, 0.7106], ["O", 0.9968, 0.4943, 0.6313], ["O", 0.4854, 0.489, 0.6308], ["Ga", 0.3309, 0.8465, 0.9464], ["Dy", 0.1987, 0.4712, 0.8053], ["Ga", 0.5323, 0.2853, 0.8759], ["Dy", 0.5015, 0.9713, 0.8142], ["Ga", 0.3455, 0.5193, 0.652], ["O", 0.6526, 0.8289, 0.6291], ["Dy", 0.0274, 0.2787, 0.6675], ["O", 0.1976, 0.7403, 0.915], ["O", 0.0091, 0.0098, 0.7739], ["O", 0.722, 0.6906, 0.8517], ["Ga", 0.6987, 0.629, 0.7719], ["O", 0.1662, 0.8399, 0.6304], ["O", 0.3673, 0.621, 0.8956], ["Dy", 0.8664, 0.0407, 0.8028], ["O", 0.4881, 0.9906, 0.6287], ["O", 0.2733, 0.8795, 0.7923], ["O", 0.5343, 0.1791, 0.7933], ["O", 0.0759, 0.5578, 0.8279], ["Dy", 0.9798, 0.7764, 0.9312], ["O", 0.1762, 0.3341, 0.903], ["O", 0.2423, 0.8239, 0.6874], ["Dy", 0.7329, 0.8102, 0.6691], ["O", 0.4851, 0.9998, 0.9662], ["O", 0.5193, 0.5072, 0.7891], ["Ga", 0.3298, 0.4419, 0.8793]]}, "structure_after_r2scan": {"lattice_angstrom": [[9.228, 5.328, 0.0], [-9.228, 5.328, 0.0], [0.0, 0.0, 46.104]], "sites_fractional": [["Si", 0.9989, 0.4971, 0.5953], ["Si", 0.1653, 0.8335, 0.5944], ["Si", 0.0007, 0.9993, 0.5966], ["Si", 0.1696, 0.3353, 0.5942], ["Si", 0.3324, 0.6663, 0.5933], ["Si", 0.3317, 0.168, 0.5934], ["Si", 0.499, 0.4993, 0.594], ["Si", 0.6643, 0.8327, 0.5944], ["Si", 0.4974, 0.9973, 0.5936], ["Si", 0.6648, 0.3382, 0.5943], ["Si", 0.8338, 0.6688, 0.597], ["Si", 0.8406, 0.1682, 0.5946], ["C", 0.1653, 0.6661, 0.5812], ["C", 0.3324, 0.0008, 0.5808], ["C", 0.1651, 0.1666, 0.5811], ["C", 0.3348, 0.5012, 0.5804], ["C", 0.4985, 0.8328, 0.5801], ["C", 0.4987, 0.334, 0.5803], ["C", 0.6668, 0.6657, 0.5817], ["C", 0.834, 0.9992, 0.5815], ["C", 0.6685, 0.1689, 0.5825], ["C", 0.8335, 0.5018, 0.5819], ["C", 0.9988, 0.8332, 0.5815], ["C", 0.0029, 0.3346, 0.5807], ["Si", 0.166, 0.6664, 0.54], ["Si", 0.3327, 0.9998, 0.5398], ["Si", 0.1656, 0.1661, 0.54], ["Si", 0.3337, 0.5001, 0.5396], ["Si", 0.4996, 0.833, 0.5395], ["Si", 0.4998, 0.3336, 0.5395], ["Si", 0.6671, 0.6662, 0.5403], ["Si", 0.8339, 0.9998, 0.5403], ["Si", 0.6673, 0.1672, 0.5404], ["Si", 0.8336, 0.5008, 0.5404], ["Si", 0.9993, 0.833, 0.5405], ["Si", 0.0007, 0.3335, 0.5399], ["C", 0.1667, 0.5, 0.5263], ["C", 0.3333, 0.8333, 0.5263], ["C", 0.1667, 1.0, 0.5263], ["C", 0.3333, 0.3333, 0.5263], ["C", 0.5, 0.6667, 0.5263], ["C", 0.5, 0.1667, 0.5263], ["C", 0.6667, 0.5, 0.5263], ["C", 0.8333, 0.8333, 0.5263], ["C", 0.6667, 1.0, 0.5263], ["C", 0.8333, 0.3333, 0.5263], ["C", 0.0, 0.6667, 0.5263], ["C", 0.0, 0.1667, 0.5263], ["Si", 0.1667, 0.5, 0.4852], ["Si", 0.3333, 0.8333, 0.4852], ["Si", 0.1667, 1.0, 0.4852], ["Si", 0.3333, 0.3333, 0.4852], ["Si", 0.5, 0.6667, 0.4852], ["Si", 0.5, 0.1667, 0.4852], ["Si", 0.6667, 0.5, 0.4852], ["Si", 0.8333, 0.8333, 0.4852], ["Si", 0.6667, 1.0, 0.4852], ["Si", 0.8333, 0.3333, 0.4852], ["Si", 0.0, 0.6667, 0.4852], ["Si", 0.0, 0.1667, 0.4852], ["C", 0.1667, 0.6667, 0.4715], ["C", 0.3333, 0.0, 0.4715], ["C", 0.1667, 0.1667, 0.4715], ["C", 0.3333, 0.5, 0.4715], ["C", 0.5, 0.8333, 0.4715], ["C", 0.5, 0.3333, 0.4715], ["C", 0.6667, 0.6667, 0.4715], ["C", 0.8333, 0.0, 0.4715], ["C", 0.6667, 0.1667, 0.4715], ["C", 0.8333, 0.5, 0.4715], ["C", 0.0, 0.8333, 0.4715], ["C", 0.0, 0.3333, 0.4715], ["Si", 0.1667, 0.6667, 0.4306], ["Si", 0.3333, 0.0, 0.4306], ["Si", 0.1667, 0.1667, 0.4306], ["Si", 0.3333, 0.5, 0.4306], ["Si", 0.5, 0.8333, 0.4306], ["Si", 0.5, 0.3333, 0.4306], ["Si", 0.6667, 0.6667, 0.4306], ["Si", 0.8333, 0.0, 0.4306], ["Si", 0.6667, 0.1667, 0.4306], ["Si", 0.8333, 0.5, 0.4306], ["Si", 0.0, 0.8333, 0.4306], ["Si", 0.0, 0.3333, 0.4306], ["C", 1.0, 0.5, 0.417], ["C", 0.1667, 0.8333, 0.417], ["C", 0.0, 0.0, 0.417], ["C", 0.1667, 0.3333, 0.417], ["C", 0.3333, 0.6667, 0.417], ["C", 0.3333, 0.1667, 0.417], ["C", 0.5, 0.5, 0.417], ["C", 0.6667, 0.8333, 0.417], ["C", 0.5, 1.0, 0.417], ["C", 0.6667, 0.3333, 0.417], ["C", 0.8333, 0.6667, 0.417], ["C", 0.8333, 0.1667, 0.417], ["Si", 1.0, 0.5, 0.376], ["Si", 0.1667, 0.8333, 0.376], ["Si", 0.0, 0.0, 0.376], ["Si", 0.1667, 0.3333, 0.376], ["Si", 0.3333, 0.6667, 0.376], ["Si", 0.3333, 0.1667, 0.376], ["Si", 0.5, 0.5, 0.376], ["Si", 0.6667, 0.8333, 0.376], ["Si", 0.5, 1.0, 0.376], ["Si", 0.6667, 0.3333, 0.376], ["Si", 0.8333, 0.6667, 0.376], ["Si", 0.8333, 0.1667, 0.376], ["C", 0.1667, 0.6667, 0.3623], ["C", 0.3333, 0.0, 0.3623], ["C", 0.1667, 0.1667, 0.3623], ["C", 0.3333, 0.5, 0.3623], ["C", 0.5, 0.8333, 0.3623], ["C", 0.5, 0.3333, 0.3623], ["C", 0.6667, 0.6667, 0.3623], ["C", 0.8333, 0.0, 0.3623], ["C", 0.6667, 0.1667, 0.3623], ["C", 0.8333, 0.5, 0.3623], ["C", 0.0, 0.8333, 0.3623], ["C", 0.0, 0.3333, 0.3623], ["H", 0.1667, 0.6667, 0.3391], ["H", 0.3333, 0.0, 0.3391], ["H", 0.1667, 0.1667, 0.3391], ["H", 0.3333, 0.5, 0.3391], ["H", 0.5, 0.8333, 0.3391], ["H", 0.5, 0.3333, 0.3391], ["H", 0.6667, 0.6667, 0.3391], ["H", 0.8333, 0.0, 0.3391], ["H", 0.6667, 0.1667, 0.3391], ["H", 0.8333, 0.5, 0.3391], ["H", 0.0, 0.8333, 0.3391], ["H", 0.0, 0.3333, 0.3391], ["Si", 0.9999, 0.5001, 0.9985], ["Si", 0.1654, 0.8332, 0.0009], ["Si", 0.9979, 0.9924, 0.9991], ["Si", 0.1641, 0.3323, 0.999], ["Si", 0.3329, 0.6666, 0.0009], ["Si", 0.3288, 0.1645, 0.999], ["Si", 0.5009, 0.5033, 0.9995], ["Si", 0.6685, 0.84, 0.0005], ["Si", 0.497, 0.9998, 0.0018], ["Si", 0.6701, 0.3286, 0.9994], ["Si", 0.8298, 0.6629, 0.9989], ["Si", 0.8396, 0.1665, 0.9995], ["C", 0.1666, 0.6664, 0.0133], ["C", 0.3311, 0.0008, 0.0141], ["C", 0.1636, 0.165, 0.0126], ["C", 0.3324, 0.4991, 0.0128], ["C", 0.498, 0.8328, 0.0142], ["C", 0.501, 0.3335, 0.0118], ["C", 0.6662, 0.669, 0.013], ["C", 0.8367, 0.0006, 0.0139], ["C", 0.6689, 0.1634, 0.0134], ["C", 0.8328, 0.4979, 0.0128], ["C", 0.9978, 0.8287, 0.0136], ["C", 0.0009, 0.3351, 0.0133], ["Si", 0.1663, 0.6663, 0.0545], ["Si", 0.3325, 0.0002, 0.0548], ["Si", 0.1656, 0.1661, 0.054], ["Si", 0.3329, 0.4997, 0.0544], ["Si", 0.4994, 0.8329, 0.0549], ["Si", 0.5003, 0.3335, 0.0538], ["Si", 0.6667, 0.6671, 0.0542], ["Si", 0.8343, 0.0002, 0.0545], ["Si", 0.6675, 0.1661, 0.0545], ["Si", 0.8334, 0.4995, 0.054], ["Si", 0.9993, 0.8323, 0.0545], ["Si", 1.0, 0.3335, 0.0542], ["C", 0.1667, 0.5, 0.0681], ["C", 0.3333, 0.8333, 0.0681], ["C", 0.1667, 1.0, 0.0681], ["C", 0.3333, 0.3333, 0.0681], ["C", 0.5, 0.6667, 0.0681], ["C", 0.5, 0.1667, 0.0681], ["C", 0.6667, 0.5, 0.0681], ["C", 0.8333, 0.8333, 0.0681], ["C", 0.6667, 1.0, 0.0681], ["C", 0.8333, 0.3333, 0.0681], ["C", 0.0, 0.6667, 0.0681], ["C", 0.0, 0.1667, 0.0681], ["Si", 0.1667, 0.5, 0.1092], ["Si", 0.3333, 0.8333, 0.1092], ["Si", 0.1667, 1.0, 0.1092], ["Si", 0.3333, 0.3333, 0.1092], ["Si", 0.5, 0.6667, 0.1092], ["Si", 0.5, 0.1667, 0.1092], ["Si", 0.6667, 0.5, 0.1092], ["Si", 0.8333, 0.8333, 0.1092], ["Si", 0.6667, 1.0, 0.1092], ["Si", 0.8333, 0.3333, 0.1092], ["Si", 0.0, 0.6667, 0.1092], ["Si", 0.0, 0.1667, 0.1092], ["C", 0.1667, 0.6667, 0.1229], ["C", 0.3333, 0.0, 0.1229], ["C", 0.1667, 0.1667, 0.1229], ["C", 0.3333, 0.5, 0.1229], ["C", 0.5, 0.8333, 0.1229], ["C", 0.5, 0.3333, 0.1229], ["C", 0.6667, 0.6667, 0.1229], ["C", 0.8333, 0.0, 0.1229], ["C", 0.6667, 0.1667, 0.1229], ["C", 0.8333, 0.5, 0.1229], ["C", 0.0, 0.8333, 0.1229], ["C", 0.0, 0.3333, 0.1229], ["Si", 0.1667, 0.6667, 0.1638], ["Si", 0.3333, 0.0, 0.1638], ["Si", 0.1667, 0.1667, 0.1638], ["Si", 0.3333, 0.5, 0.1638], ["Si", 0.5, 0.8333, 0.1638], ["Si", 0.5, 0.3333, 0.1638], ["Si", 0.6667, 0.6667, 0.1638], ["Si", 0.8333, 0.0, 0.1638], ["Si", 0.6667, 0.1667, 0.1638], ["Si", 0.8333, 0.5, 0.1638], ["Si", 0.0, 0.8333, 0.1638], ["Si", 0.0, 0.3333, 0.1638], ["C", 1.0, 0.5, 0.1774], ["C", 0.1667, 0.8333, 0.1774], ["C", 0.0, 0.0, 0.1774], ["C", 0.1667, 0.3333, 0.1774], ["C", 0.3333, 0.6667, 0.1774], ["C", 0.3333, 0.1667, 0.1774], ["C", 0.5, 0.5, 0.1774], ["C", 0.6667, 0.8333, 0.1774], ["C", 0.5, 1.0, 0.1774], ["C", 0.6667, 0.3333, 0.1774], ["C", 0.8333, 0.6667, 0.1774], ["C", 0.8333, 0.1667, 0.1774], ["Si", 1.0, 0.5, 0.2184], ["Si", 0.1667, 0.8333, 0.2184], ["Si", 0.0, 0.0, 0.2184], ["Si", 0.1667, 0.3333, 0.2184], ["Si", 0.3333, 0.6667, 0.2184], ["Si", 0.3333, 0.1667, 0.2184], ["Si", 0.5, 0.5, 0.2184], ["Si", 0.6667, 0.8333, 0.2184], ["Si", 0.5, 1.0, 0.2184], ["Si", 0.6667, 0.3333, 0.2184], ["Si", 0.8333, 0.6667, 0.2184], ["Si", 0.8333, 0.1667, 0.2184], ["C", 0.1667, 0.6667, 0.2321], ["C", 0.3333, 0.0, 0.2321], ["C", 0.1667, 0.1667, 0.2321], ["C", 0.3333, 0.5, 0.2321], ["C", 0.5, 0.8333, 0.2321], ["C", 0.5, 0.3333, 0.2321], ["C", 0.6667, 0.6667, 0.2321], ["C", 0.8333, 0.0, 0.2321], ["C", 0.6667, 0.1667, 0.2321], ["C", 0.8333, 0.5, 0.2321], ["C", 0.0, 0.8333, 0.2321], ["C", 0.0, 0.3333, 0.2321], ["H", 0.1667, 0.6667, 0.2553], ["H", 0.3333, 0.0, 0.2553], ["H", 0.1667, 0.1667, 0.2553], ["H", 0.3333, 0.5, 0.2553], ["H", 0.5, 0.8333, 0.2553], ["H", 0.5, 0.3333, 0.2553], ["H", 0.6667, 0.6667, 0.2553], ["H", 0.8333, 0.0, 0.2553], ["H", 0.6667, 0.1667, 0.2553], ["H", 0.8333, 0.5, 0.2553], ["H", 0.0, 0.8333, 0.2553], ["H", 0.0, 0.3333, 0.2553], ["O", 0.9886, 0.015, 0.8418], ["O", 0.8754, 0.5968, 0.8917], ["Dy", 0.4818, 0.3034, 0.8147], ["Ga", 0.6244, 0.8519, 0.7518], ["Dy", 0.1887, 0.0122, 0.6613], ["O", 0.6091, 0.3028, 0.7336], ["O", 0.6714, 0.9757, 0.6754], ["Ga", 0.3576, 0.7811, 0.8891], ["Ga", 0.447, 0.2278, 0.7102], ["O", 0.7305, 0.7517, 0.9092], ["O", 0.8381, 0.6735, 0.6331], ["O", 0.3254, 0.1658, 0.9635], ["Dy", 0.1601, 0.501, 0.9338], ["Dy", 0.885, 0.5705, 0.8417], ["O", 0.9083, 0.5415, 0.7], ["Ga", 0.0053, 0.3039, 0.7562], ["O", 0.8515, 0.6255, 0.7963], ["Dy", 0.6719, 0.1073, 0.9343], ["O", 0.1147, 0.1373, 0.6854], ["Dy", 0.5046, 0.3252, 0.9418], ["O", 0.5007, 0.5114, 0.9632], ["O", 0.8419, 0.3275, 0.7538], ["O", 0.5124, 0.4351, 0.8943], ["O", 0.0105, 0.0015, 0.632], ["O", 0.6735, 0.0135, 0.7785], ["Ga", 0.7061, 0.598, 0.8876], ["O", 0.3323, 0.6595, 0.6294], ["O", 0.077, 0.7941, 0.8367], ["O", 0.5614, 0.2042, 0.9082], ["O", 0.8169, 0.254, 0.691], ["O", 0.4957, 0.6609, 0.6776], ["Dy", 0.5638, 0.6726, 0.823], ["O", 0.2001, 0.4433, 0.7557], ["O", 0.0124, 0.5078, 0.963], ["O", 0.958, 0.8272, 0.6891], ["O", 0.9518, 0.1705, 0.7272], ["Dy", 0.0203, 0.1366, 0.9331], ["O", 0.8286, 0.086, 0.9061], ["O", 0.2143, 0.4695, 0.6827], ["Dy", 0.0376, 0.016, 0.7257], ["O", 0.072, 0.7912, 0.7423], ["O", 0.476, 0.1632, 0.6747], ["O", 0.3571, 0.443, 0.8396], ["O", 0.3334, 0.1766, 0.6293], ["O", 0.3516, 0.8676, 0.8557], ["O", 0.7631, 0.8989, 0.7224], ["Dy", 0.0547, 0.8306, 0.7882], ["O", 0.185, 0.3506, 0.63], ["Ga", 0.4842, 0.324, 0.652], ["Ga", 0.2228, 0.7406, 0.8263], ["O", 0.0313, 0.9628, 0.9019], ["O", 0.665, 0.8611, 0.9657], ["Ga", 0.645, 0.1715, 0.7605], ["O", 0.335, 0.6724, 0.9633], ["O", 0.3794, 0.7022, 0.8132], ["O", 0.2868, 0.074, 0.7264], ["O", 0.3656, 0.1738, 0.8542], ["O", 0.8545, 0.1671, 0.9639], ["O", 0.6722, 0.9148, 0.8369], ["O", 0.1607, 0.3378, 0.9631], ["Dy", 0.151, 0.988, 0.8629], ["O", 0.6578, 0.3728, 0.8458], ["O", 0.4379, 0.7397, 0.7381], ["Dy", 0.6732, 0.1699, 0.6524], ["O", 0.6487, 0.3424, 0.6304], ["O", 0.4918, 0.882, 0.9178], ["Dy", 0.3108, 0.8758, 0.7321], ["Dy", 0.4361, 0.8273, 0.663], ["Ga", 0.7929, 0.3718, 0.7178], ["Dy", 0.5474, 0.7025, 0.9359], ["Dy", 0.8159, 0.9292, 0.8752], ["O", 0.578, 0.037, 0.7293], ["O", 0.1708, 0.8351, 0.9647], ["Dy", 0.0105, 0.6558, 0.6583], ["O", 0.7306, 0.6171, 0.7342], ["O", 0.996, 0.9737, 0.9637], ["Dy", 0.3694, 0.526, 0.7172], ["O", 0.8576, 0.1794, 0.6301], ["O", 0.6683, 0.308, 0.9639], ["Ga", 0.9109, 0.6929, 0.7193], ["O", 0.6938, 0.7804, 0.7825], ["O", 0.8243, 0.6579, 0.9638], ["O", 0.0009, 0.2581, 0.7955], ["O", 0.4428, 0.3794, 0.6899], ["Ga", 0.7523, 0.0661, 0.7108], ["O", 0.9955, 0.4922, 0.6307], ["O", 0.4844, 0.4825, 0.6309], ["Ga", 0.332, 0.8413, 0.9466], ["Dy", 0.2053, 0.4601, 0.8057], ["Ga", 0.5327, 0.2756, 0.8758], ["Dy", 0.5086, 0.9568, 0.8141], ["Ga", 0.3449, 0.5151, 0.651], ["O", 0.6505, 0.8244, 0.6291], ["Dy", 0.0309, 0.2631, 0.6666], ["O", 0.2022, 0.7373, 0.9146], ["O", 0.0192, 0.9985, 0.7742], ["O", 0.7313, 0.6802, 0.8515], ["Ga", 0.7064, 0.6121, 0.7727], ["O", 0.1654, 0.835, 0.6302], ["O", 0.3745, 0.6158, 0.8952], ["Dy", 0.8735, 0.026, 0.8027], ["O", 0.4938, 0.9898, 0.6291], ["O", 0.2798, 0.8678, 0.7928], ["O", 0.5418, 0.1645, 0.7931], ["O", 0.0825, 0.5464, 0.8278], ["Dy", 0.9823, 0.7721, 0.9321], ["O", 0.1803, 0.329, 0.9035], ["O", 0.253, 0.8225, 0.6871], ["Dy", 0.7387, 0.8011, 0.6677], ["O", 0.4844, 0.9962, 0.966], ["O", 0.5289, 0.493, 0.7902], ["Ga", 0.3329, 0.4352, 0.8796]]}, "definitions": "The barrier for holes is the channel's valence edge less the insulator's, and that for electrons is the insulator's conduction edge less the channel's. By our own rule, the glass's valence edge passes over one filled level for every 20 anions, which in oxides usually puts it 0.2 to 0.7 eV under the highest, and with nitrogen can put it further. Its conduction edge passes over up to as many empty levels that are spread over fewer than ten atoms.", "run_times": ["r²SCAN and HSE06 on the channel's crystal in our DFT code (8 atoms): 8 s on 16 vCPUs (Intel Xeon).", "melt, quench and vibrations of the glass with PET-MAD, 6 runs (105 atoms): 1,174 to 2,427 s each on 4 vCPUs (AMD EPYC, Intel Xeon).", "r²SCAN relaxation of the glass in our DFT code, 6 runs (105 atoms): 135 to 325 s each on 16 vCPUs (AMD EPYC, Intel Xeon).", "levels of the glass in our DFT code, once with HSE06 and twice with dielectric-dependent PBE0, 6 runs (105 atoms): 336 to 485 s each on 16 vCPUs (AMD EPYC, Intel Xeon).", "melt and quench of the insulator on the channel with PET-MAD, 10 runs (280 atoms): 1,109 to 2,265 s each on 16 vCPUs (AMD EPYC).", "r²SCAN relaxation of the stack in our DFT code, 10 runs (376 atoms): 251 to 474 s each on 16 vCPUs (AMD EPYC, Intel Xeon)."]}